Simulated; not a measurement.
{"formula": "VNi6Sn", "space_group": "P4/mmm", "property": "relaxed structure and formation energy", "method": {"name": "r²SCAN", "program": "dft", "known_error": "On alloys and other crystals with few anions or none in our tests, it missed measured formation enthalpies by 0.05 eV per atom and volumes by 1.5% on average. Its competing phases and elements may have used any of our builds. Put on one zero, their energies agreed within 0.13 meV per atom in nine of ten, but about one magnetic run in fifty ended in another state."}, "notes": ["A learned potential took the relaxation's first steps, and DFT finished it. No distortion of lower symmetry was looked for, except any that an order of spins or orbitals brings, so the crystal may be unstable against one.", "The values with spin–orbit coupling rest on a further run, with no atom moved. All the others leave it out.", "The hull is built from a list of measured and predicted phases of these elements, in the same method. Most of those were relaxed by a learned potential and then loosely by DFT, which in a few left the potential's cell as it was.", "In our tests the cohesive energies of 22 transition metals missed by 0.4 eV per atom on average, and a compound carries its elements' errors in proportion.", "The states at the Fermi level are averaged over about 0.1 eV.", "A label such as Ni1 counts that element's sites, in the structure's order.", "The formation energy is relative to bcc V, ferromagnetic fcc Ni and grey Sn.", "Our list of phases has no other structure of this formula, so none was compared.", "r²SCAN puts grey tin, the reference for Sn, about 0.1 eV per atom too far below white tin, the metal (against the real difference in Mehl et al., arXiv:2010.07168). So a metal's formation energy can be about 0.1 eV too high for each Sn atom, as our fit to measured intermetallics also finds, with a wide scatter. That changes its energy above the hull only where elemental Sn is a competing phase."], "values": {"formation_energy_eV_per_atom": -0.167, "energy_above_hull_meV_per_atom": 12, "cohesive_energy_eV_per_atom": 4.65, "band_gap_eV": 0.0, "states_at_fermi_level_per_eV_per_atom": 0.6, "unenhanced_sommerfeld_coefficient_mJ_per_K2_per_mol_of_atoms": 1.42, "density_g_per_cm3": 9.25, "volume_Å3_per_atom": 11.71, "magnetic_order": "none", "formation_energy_with_spin_orbit_eV_per_atom": -0.167, "band_gap_with_spin_orbit_eV": 0.0, "states_at_fermi_level_with_spin_orbit_per_eV_per_atom": 0.6, "dimensions_of_bonding": 3, "is_polar": false, "nearest_neighbours_Å": {"Ni–Ni": 2.45, "V–Ni": 2.45, "Ni–Sn": 2.56}, "neighbours": {"V": "12 Ni (8 at 2.45 and 4 at 2.56 Å) [cuboctahedron]", "Ni1": "8 Ni at 2.45 Å and 4 V at 2.56 Å [cuboctahedron]", "Ni2": "4 Sn at 2.56 Å and 8 Ni at 2.64 Å [cuboctahedron]", "Ni3": "2 V at 2.45 Å, 8 Ni (2 at 2.45, 4 at 2.56 and 2 at 2.64 Å) and 2 Sn at 2.64 Å [cuboctahedron]", "Sn": "12 Ni (4 at 2.56 and 8 at 2.64 Å) [cuboctahedron]"}, "shortest_distances_of_other_pairs_Å": {"V–Sn": 3.59, "V–V": 3.61, "Sn–Sn": 3.61}, "lowest_mixture_of_other_formulas": [{"formula": "VNi3", "space_group": "I4/mmm", "share_of_atoms": 0.5, "formation_energy_eV_per_atom": -0.223, "structure_is_from": "the Materials Project"}, {"formula": "Ni3Sn2", "space_group": "Pnma", "share_of_atoms": 0.312, "formation_energy_eV_per_atom": -0.215, "structure_is_from": "the Materials Project"}, {"formula": "Ni", "share_of_atoms": 0.188}], "energy_above_that_mixture_meV_per_atom": 12}, "structure": {"cell": {"a": 3.614, "c": 7.172}, "sites": [["V", "1a", 0, 0, 0], ["Ni", "1c", 0.5, 0.5, 0], ["Ni", "1d", 0.5, 0.5, 0.5], ["Ni", "4i", 0, 0.5, 0.2316], ["Sn", "1b", 0, 0, 0.5]], "relaxed_in": "r²SCAN", "before_relaxation": {"source": "a calculated one from the Alexandria database", "space_group": "P4/mmm", "cell": {"a": 3.651, "c": 7.277}, "sites": [["V", "1a", 0, 0, 0], ["Ni", "1c", 0.5, 0.5, 0], ["Ni", "1d", 0.5, 0.5, 0.5], ["Ni", "4i", 0, 0.5, 0.2316], ["Sn", "1b", 0, 0, 0.5]]}}, "notes_on_the_results": {"notes": ["The relaxed crystal is itself among the listed phases, one from Alexandria.", "No lower state came from starting with parallel or opposed spins."]}, "run_times": {"relaxation_and_ground_state": ["The learned potential PET-OMat, first guess at the structure, which DFT may not use (8 atoms): 12 s on 4 vCPUs (Intel Xeon).", "r²SCAN single point, 10 runs: from 9 s (8 atoms, 486 k-points, light settings) to 36 s (16 atoms, 256 k-points, spin-polarised, light settings) on 4 vCPUs (AMD EPYC), summing to 3.0 min.", "r²SCAN single point (16 atoms, 256 k-points, spin-polarised, light settings): 14 s on 16 vCPUs (AMD EPYC).", "r²SCAN relaxation (8 atoms, 384 k-points, 5 steps): 17 s on 4 vCPUs (AMD EPYC).", "r²SCAN single point with band energies (8 atoms, 486 k-points, bands at 234 k-points): 22 s on 4 vCPUs (AMD EPYC).", "r²SCAN single point with density of states (8 atoms, 216 k-points, 1,728-point k-mesh for the density of states): 14 s on 4 vCPUs (AMD EPYC).", "r²SCAN+SOC single point with density of states (8 atoms, 216 k-points, 1,728-point k-mesh for the density of states): 18 s on 16 vCPUs (AMD EPYC).", "Together these used 25 vCPU-minutes."]}}